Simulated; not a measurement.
{"formula": "Y4GeAs2S", "space_group": "P2/m", "property": "band gap", "method": {"name": "HSE06, without phonons or spin–orbit coupling", "program": "dft", "known_error": "In our tests HSE06 closed several narrow gaps, of up to 0.3 eV, and an optical one of 0.75 eV. A zero can also be false where the real crystal has a lower symmetry."}, "notes": ["The calculation keeps the crystal's symmetry, so it could miss a gap that needs orbitals or charges to order, or atoms to pair."], "values": {"band_gap_eV": 0.0}, "structure": {"cell": {"a": 7.076, "b": 4.083, "c": 7.077, "beta": 109.31}, "sites": [["Y", "2m", 0.2503, 0, 0.7542], ["Y", "2n", 0.2483, 0.5, 0.2489], ["Ge", "1a", 0, 0, 0], ["As", "1e", 0.5, 0.5, 0], ["As", "1g", 0.5, 0, 0.5], ["S", "1f", 0, 0.5, 0.5]], "relaxed_in": "r²SCAN", "starting_structure": "a calculated one from the Alexandria database"}, "ground_state": {"method": "r²SCAN", "program": "dft", "energy_above_hull_meV_per_atom": 14, "band_gap_eV": 0.0, "magnetic_order": "none"}, "run_times": {"this_property": ["HSE06 single point with band energies (8 atoms, 80 k-points, bands at 6 k-points): 19 s on 16 vCPUs (AMD EPYC)."]}}